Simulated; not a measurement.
{"formula": "Nb7Pt", "space_group": "R-3m", "property": "optical response and colour of a metal", "method": {"name": "r²SCAN", "program": "dft", "known_error": "In our tests on 21 metals, its reflectance near 633 nm missed the measured one by 4 percentage points in the median, but by 19 to 28 in copper, TiN and AuAl₂, and in an earlier test by 38 in VN."}, "notes": ["The spectrum is that of independent particles, without local fields or spin–orbit coupling. The free electrons' damping isn't calculated, but taken as 0.1 eV. The transitions between bands are smeared by 0.1 eV, and their lifetimes, which would smooth peaks and dips, are left out.", "A reflectance is a flat surface's at normal incidence, and the colour is that of its mirror reflection in daylight. They and ε are means over polarisations. The film is free-standing and has that mean ε, and the sunlight is AM1.5G. The sphere is far smaller than the wavelength, and a value for a range is a mean over photon energy.", "The lowest plasmon is taken as the first energy at which ε₁ rises through zero with an ε₂ under 2, or under 5 if that zero is sharp. The strongest peak of energy loss can lie far higher. Over 8 eV ε₁ often grazes zero, so the plasmon can be many eV wide, and another zero could have counted. Its energy hasn't been tested against measurement."], "structure": {"cell": {"a": 9.325, "c": 11.181}, "sites": [["Nb", "6c", 0, 0, 0.1246], ["Nb", "18h", 0.1649, 0.8351, 0.4586], ["Nb", "18h", 0.165, 0.835, 0.958], ["Pt", "6c", 0, 0, 0.3672]], "relaxed_in": "r²SCAN", "starting_structure": "a calculated one from the Alexandria database"}, "values": {"unscreened_plasma_energy_of_free_electrons_eV": 5.21, "least_unscreened_plasma_energy_over_polarisations_eV": 5.09, "polarisation_of_plasmon_and_onset": "none, as they are those of the mean ε", "lowest_plasmon_eV": 11.6, "interband_onset_eV": null, "reflectance_percent": {"450 nm": 58, "550 nm": 65, "633 nm": 68, "650 nm": 68}, "permittivity_at_633_nm": {"ε1": -12, "ε2": 30}, "interband_ε2": {"0.5 eV": 124, "0.75 eV": 85, "1 eV": 65, "1.25 eV": 49, "1.5 eV": 38, "2 eV": 29, "3 eV": 18, "5 eV": 16}, "plasmonic_quality_−ε1/ε2_at_633_nm": 0.39, "colour_CIELAB": {"L*": 84, "a*": 0, "b*": 6, "C*": 6}, "sunlight_absorbed_by_an_opaque_piece_percent": 31, "daylight_through_a_10_nm_film_percent": 16, "width_of_hyperbolic_range_eV": 0.0, "absorption_of_a_small_sphere_in_water_um2_per_um3": {"400 to 700 nm": 12, "700 to 1350 nm": 3.0}, "mean_interband_ε2_from_800_to_2500_nm": 68}, "ground_state": {"method": "r²SCAN", "program": "dft", "energy_above_hull_meV_per_atom": 29, "magnetic_order": "none"}, "notes_on_the_results": {"notes": ["The free electrons' plasma energy is 5.21 eV (5.3 across c and 5.1 along c). With the transitions between bands, the lowest plasmon lies at 11.60 eV, where the mean ε₁ rises through zero and ε₂, with the free electrons' part, is 1.4.", "Up to 8 eV, the mean ε₂ of the transitions between bands has a local peak of 18 at 4.7 eV. It is already over 1 at 0.3 eV, the lowest energy that is looked at, so no onset is given. A clear window, in which it stays under 1 just above the plasmon, is looked for only where the plasmon lies under 5 eV.", "The absorption of a small sphere of it in water has no strong, clear peak between 0.5 and 5 eV, but rises to 32 μm² per μm³ by 5 eV. The sphere's plasmon needs ε₁ near −3.5 and a small ε₂.", "From 4.01 eV to 4.38 eV, ε₁ is negative for one polarisation and positive for another. But to count as hyperbolic it has to be larger in size than ε₂ in both, and no such range is 0.05 eV wide. Within that stretch it comes nearest at 4.12 eV, where ε is −1.2 + 15i across c and 1.3 + 16i along c.", "The remaining notes are on the crystal's structure and ground state.", "The crystal lies 29 meV per atom above another structure of this formula, one from our own calculations in space group F4_132."]}, "run_times": {"this_property": ["r²SCAN single point with independent-particle optics (16 atoms, 256 k-points, 275 bands, k·p interpolation between the k-points): 6.4 min on 4 vCPUs (Intel Xeon)."]}}